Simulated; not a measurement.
{"formula": "Sc2CoAl4Ge2", "space_group": "I4/mmm", "property": "Bader charges", "method": {"name": "r²SCAN, with Bader's analysis of the density", "program": "our DFT code", "known_error": "In our tests on over 100 crystals, our DFT code's and VASP's mean charges of an element differed by 0.01 e in the median, and by about 0.3 e at most, in perchlorates, where our DFT code's match a calculation with all the electrons."}, "notes": ["A Bader charge is not an oxidation state: in a salt it's usually smaller, and in an alloy it also counts how the atoms share the space.", "Our own script averages the atoms' charges, and gives any maximum of the density on a bond between two like atoms of a non-metal or metalloid to those atoms.", "Electrons between the atoms, as in an electride, count as an atom's unless the density has a maximum there."], "structure": {"cell": {"a": 4.014, "c": 18.774}, "sites": [["Sc", "4e", 0, 0, 0.1841], ["Co", "2a", 0, 0, 0], ["Al", "8g", 0, 0.5, 0.0683], ["Ge", "4e", 0, 0, 0.3306]], "relaxed_in": "r²SCAN", "starting_structure": "a calculated one, made by putting other elements into a structure from the Materials Project or the Crystallography Open Database and relaxing it with the learned potential PET-OMat"}, "values": {"mean_charges_e": {"Sc": 1.48, "Co": -4.75, "Al": 1.53, "Ge": -2.17}, "mean_basin_volumes_Å3": {"Sc": 11.9, "Co": 32.4, "Al": 8.5, "Ge": 30.4}}, "ground_state": {"method": "r²SCAN", "program": "our DFT code", "energy_above_hull_meV_per_atom": 0, "magnetic_order": "none"}, "run_times": {"this_property": ["Our DFT code, r²SCAN single point with Bader charges (9 atoms, 576 k-points): 25 s on 4 vCPUs (AMD EPYC)."]}}